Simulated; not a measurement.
{"subject": "a clean grain boundary", "material": "W (bcc)", "boundary": "Σ33 (118)[1-10] symmetric tilt boundary", "method": "Plane-wave PAW DFT in our DFT code, at 0 K, without vibrations or spin–orbit coupling. The cell is a periodic bicrystal of 66 atoms, with two equivalent boundaries about 13 Å apart. r²SCAN relaxed its atoms (to 0.01 eV/Å, from a shaken start in place of the program's test for saddles) and its third vector, with the other two held at r²SCAN's bulk lattice. The boundary's energy is the bicrystal's excess over the perfect crystal, on the same k-points in the plane. The work of separation is the energy to part one boundary into two faces in the same repeat, so it has no plastic work and no larger reconstruction. The faces are as the cut leaves them, and may keep part of the boundary. r²SCAN relaxed the faces on a coarser mesh, and their energy is on the bicrystal's. The values in PBEsol and RPBE are single points on r²SCAN's structures, scaled evenly to each method's own bulk volume. The bicrystal's mesh has 80 k-points, a Gaussian smearing of 0.15 eV is extrapolated to none, and the smooth cutoff's middle is 450 eV in r²SCAN, 450 eV in PBEsol and 450 eV in RPBE. The search for lower electronic states was on for these energies.", "search": "Potentials only proposed the structures. 1,635 trials, many with annealing, varied the grains' slide and the boundary's number of atoms, in repeats of up to 2 coincidence cells. Most ran on the learned potential NEP89, and the learned potential PET-MAD ranked the best. The first two searches, which were independent, ended on the same energy. r²SCAN relaxed 5 candidates, and this is the lowest that ended soundly, or the simplest within 0.003 J/m² plus 0.7% of it. The cut is the weakest that the potential found among 49 flat and wavy ones, with the two weakest compared in r²SCAN.", "lab_check": "This sort missed its lab check, of clean boundaries in metals. The median of three of our higher-energy boundaries stood for a polycrystal. The energies were measured hot, and ours are at 0 K. Works of separation are unchecked.", "our_tests": "These are of samples from all our crystals. Of 62 boundaries searched again, about three times as long and from other seeds, 4 fell by 3 to 5% in energy and no other by over 1%. In 30, grains 1.7 times as thick changed the energy by 1.3% on average (at most 6.5%), and the excess volume by 0.03 Å (10% of its mean). Relaxing 13 again, with no symmetry and the program's own tolerances and test for saddles, left 12 within 0.5%, while one grain of the other transformed. On six, VASP's r²SCAN was within 3% of our DFT code's in the work of separation, and in the energy within 4%, or 0.003 J/m² for a twin of 0.02.", "geometry": {"relation": "The upper grain is the lower one turned by 180° about the boundary's normal.", "disorientation_deg": 20.1, "lower_grain's_directions": {"x": "[1-10]", "y": "[44-1]"}, "r²SCAN_lattice_constants_A": [3.169, 3.169, 3.169], "in_series": ["symmetric tilt about [1-10], at 20.1° (the tilt angle, which is 0° on (001))"]}, "boundary_energy_J_m2": {"r²SCAN": 2.571, "PBEsol": 2.476, "RPBE": 2.296}, "work_of_separation_J_m2": {"r²SCAN": 5.86, "PBEsol": 6.02, "RPBE": 5.1}, "agreement": "The methods agree on the sign of the boundary's energy, and span 11% of r²SCAN's value. The methods agree on the sign of the work of separation, and span 16% of r²SCAN's value.", "r²SCAN_plain_faces": {"about": "r²SCAN relaxed the perfect crystal's slab, 14 Å thick or more and in its smallest repeat, at the flat cut on this plane that the potential found weakest. Where the grains' planes differ, it's the mean of their two slabs. The work to those faces is the work of that cleaving less the boundary's energy.", "work_of_cleaving_the_perfect_crystal_J_m2": 8.42, "work_of_separation_to_those_faces_J_m2": 5.85}, "r²SCAN_form": {"about": "A bond joins atoms within 3.83 Å. An atom is disturbed if its nearest shells, of twelve or more atoms, lie, as a root mean square, over a tenth of the shortest bond from their places in either grain. A hole's radius is the distance from its middle to the nearest nucleus. Counts are for one boundary.", "excess_volume_A3_per_A2": 0.3, "repeat_in_coincidence_cells": 1, "repeat's_area_A2": 40.8, "the_boundary's_plane_is": "a glide plane", "disturbed_atoms_per_nm2": 29.4, "net_bonds_missing_per_nm2": 14.7, "bonds_cut_in_separation_per_nm2": 49.0, "shortest_distances_A": {"bicrystal": {"W–W": 2.62}, "bulk": {"W–W": 2.74}}, "roomiest_hole's_radius_A": {"bicrystal": 2.25, "bulk": 1.77}}, "r²SCAN_sites": {"about": "The 9 most disturbed of the boundary's unlike sites, and then the bulk's.", "columns": ["element", "height_over_the_boundary_A", "in_each_repeat", "bonds", "shortest_bond_A", "mean_bond_A", "voronoi_volume_A3", "bader_charge_e"], "rows": [["W", 0.69, 2, 11, 2.62, 2.78, 15.4, -0.19], ["W", 1.4, 2, 13, 2.64, 3.07, 19.7, 0.08], ["W", 0.8, 2, 14, 2.75, 3.02, 17.8, -0.02], ["W", 2.08, 2, 13, 2.64, 2.89, 16.1, 0.04], ["W", 2.99, 2, 13, 2.64, 2.92, 16.5, -0.03], ["W", 0.8, 2, 14, 2.66, 2.92, 15.8, 0.03], ["W", 2.35, 2, 14, 2.62, 2.93, 15.9, 0.0], ["W", 2.59, 2, 14, 2.65, 2.96, 16.3, 0.03], ["W", 3.56, 2, 14, 2.68, 2.91, 15.7, 0.05], ["W", "bulk", null, 14, 2.74, 2.93, 15.9, 0.0]]}, "r²SCAN_other_forms": [{"repeat_in_coincidence_cells": 2, "boundary_energy_J_m2": 2.56, "excess_volume_A3_per_A2": 0.26}, {"repeat_in_coincidence_cells": 2, "boundary_energy_J_m2": 2.608, "excess_volume_A3_per_A2": 0.28}], "r²SCAN_structure": {"about": "The relaxed bicrystal, in Cartesian Å. One boundary lies at z = 13.17, and the other at about 0.", "cell": [[4.482, 0.0, 0.0], [2.241, 9.102, 0.0], [0.0, 0.0, 26.341]], "atoms": ["W 4.48 5.62 0.69", "W 2.24 7.85 0.80", "W 2.24 0.98 0.80", "W 4.48 3.08 1.40", "W 2.24 5.33 2.08", "W 4.48 7.64 2.35", "W 4.48 0.71 2.59", "W 2.24 2.86 2.99", "W 4.48 5.07 3.56", "W 2.24 7.33 3.90", "W 2.24 0.43 4.20", "W 4.48 2.60 4.60", "W 2.24 4.81 5.06", "W 4.48 7.04 5.44", "W 4.48 0.14 5.81", "W 2.24 2.34 6.15", "W 4.48 4.55 6.59", "W 2.24 6.77 7.02", "W 4.48 8.96 7.36", "W 4.48 2.06 7.73", "W 2.24 4.29 8.11", "W 4.48 6.51 8.58", "W 2.24 8.67 8.97", "W 2.24 1.77 9.27", "W 4.48 4.04 9.61", "W 2.24 6.24 10.18", "W 4.48 8.39 10.58", "W 4.48 1.47 10.82", "W 2.24 3.77 11.09", "W 4.48 6.03 11.77", "W 2.24 8.12 12.37", "W 2.24 1.25 12.37", "W 4.48 3.49 12.48", "W 2.24 3.49 13.86", "W 4.48 1.25 13.97", "W 4.48 8.12 13.97", "W 2.24 6.03 14.57", "W 4.48 3.77 15.25", "W 2.24 1.47 15.52", "W 2.24 8.39 15.76", "W 4.48 6.24 16.16", "W 2.24 4.04 16.73", "W 4.48 1.77 17.07", "W 4.48 8.67 17.37", "W 2.24 6.51 17.77", "W 4.48 4.29 18.23", "W 2.24 2.06 18.61", "W 2.24 8.96 18.98", "W 4.48 6.77 19.32", "W 2.24 4.55 19.76", "W 4.48 2.34 20.19", "W 2.24 0.14 20.53", "W 2.24 7.04 20.90", "W 4.48 4.81 21.28", "W 2.24 2.60 21.75", "W 4.48 0.43 22.14", "W 4.48 7.33 22.44", "W 2.24 5.07 22.78", "W 4.48 2.86 23.35", "W 2.24 0.71 23.75", "W 2.24 7.64 23.99", "W 4.48 5.33 24.26", "W 2.24 3.08 24.94", "W 4.48 0.98 25.54", "W 4.48 7.85 25.54", "W 2.24 5.62 25.65"]}, "run_times": ["search for the boundary's low forms, on the learned potential NEP89 (in LAMMPS) and the learned potential PET-MAD, 2 runs: 266 to 358 s each on 16 vCPUs (Intel Xeon).", "r²SCAN relaxation of the bulk, in our DFT code (1 atoms): 18 s on 16 vCPUs (AMD EPYC).", "r²SCAN relaxation of one form of the boundary, with single points of it and of the perfect crystal, in our DFT code, 3 runs (66 atoms): 253 to 258 s each on 16 vCPUs (AMD EPYC, Intel Xeon).", "r²SCAN relaxation of one form of the boundary, with single points of it and of the perfect crystal, in our DFT code, 2 runs (132 atoms): 218 to 277 s each on 32 vCPUs (AMD EPYC).", "r²SCAN single points of the bicrystal and the perfect crystal, in our DFT code (66 atoms): 1,143 s on 16 vCPUs (Intel Xeon Platinum 8488C).", "search for the weakest cut, on the learned potential PET-MAD (66 atoms): 49 s on 16 vCPUs (AMD EPYC).", "r²SCAN relaxation and single point of the cleaved cell, in our DFT code, 3 runs (36 to 66 atoms): 1,139 to 2,010 s each on 16 vCPUs (AMD EPYC, Intel Xeon, Intel Xeon 6975P-C).", "PBEsol relaxation of the bulk, in our DFT code (1 atoms): 13 s on 16 vCPUs (AMD EPYC).", "PBEsol single points of the bicrystal and the perfect crystal, in our DFT code (66 atoms): 435 s on 16 vCPUs (Intel Xeon).", "PBEsol single point of the cleaved cell, in our DFT code (66 atoms): 1,875 s on 16 vCPUs (Intel Xeon).", "RPBE relaxation of the bulk, in our DFT code (1 atoms): 14 s on 16 vCPUs (AMD EPYC).", "RPBE single points of the bicrystal and the perfect crystal, in our DFT code (66 atoms): 901 s on 16 vCPUs (Intel Xeon).", "RPBE single point of the cleaved cell, in our DFT code (66 atoms): 677 s on 16 vCPUs (AMD EPYC).", "r²SCAN single points of the bicrystal and the perfect crystal, in our DFT code, 2 runs (132 atoms): 664 to 907 s each on 32 vCPUs (AMD EPYC).", "search for the perfect crystal's weakest flat cut, on the learned potential PET-MAD (36 atoms): 18 s on 8 vCPUs (Intel Xeon)."]}